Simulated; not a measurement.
{"formula": "CsZnBP2O8", "space_group": "P-1", "property": "electronic permittivity and Born charges", "method": {"name": "HSE06 perturbation theory, with the ions held, on the structure from r²SCAN", "program": "dft", "known_error": "In our tests of HSE06 on 19 crystals without moments, the electronic permittivity was typically 2% from the measured one, and at worst 35% too low."}, "notes": ["The indices and the reflectance, at normal incidence, hold well below the gap and above the vibrations, and the polarisability is by Clausius and Mossotti's relation. A single permittivity is a mean over directions, and the single index and the reflectance follow from the mean electronic permittivity. The principal indices are listed lowest first, and the birefringence is their spread.", "Tensors have x along a and y in the plane of a and b, and a Born tensor is that of the atom at its site's listed position, with a row for each direction of the field. An element's sites are numbered in the structure's order.", "The structure's stability wasn't tested in HSE06.", "The remaining notes are on the crystal's structure and ground state.", "The gap in r²SCAN is typically 20 to 30% too narrow, by our tests."], "values": {"electronic_permittivity": 2.41, "refractive_index": 1.55, "principal_refractive_indices": [1.544, 1.552, 1.56], "birefringence": 0.017, "reflectance_below_the_gap": 0.047, "electronic_polarisability_Å3_per_formula_unit": 14.3, "electronic_permittivity_tensor": [[2.41, 0.01, 0], [0.01, 2.43, -0.01], [0, -0.01, 2.39]], "born_charges_e": [{"site": "Cs", "mean": 1.35, "tensor": [[1.32, 0.04, -0.09], [0.03, 1.36, 0.05], [-0.1, 0.04, 1.37]]}, {"site": "Zn", "mean": 2.1, "tensor": [[1.89, -0.01, 0.14], [-0.06, 2.24, 0.15], [0.21, -0.09, 2.16]]}, {"site": "B", "mean": 2.69, "tensor": [[3.11, -0.06, 0.22], [0.07, 2.54, -0.53], [-0.27, -0.08, 2.42]]}, {"site": "P1", "mean": 3.44, "tensor": [[3.4, -0.26, 0.02], [0.26, 3.8, -0.07], [0.4, 0.08, 3.12]]}, {"site": "P2", "mean": 3.47, "tensor": [[3.43, 0.45, -0.01], [-0.02, 3.26, -0.11], [-0.13, -0.17, 3.72]]}, {"site": "O1", "mean": -1.65, "tensor": [[-1.82, -0.7, 0.34], [-0.8, -1.88, 0.36], [0.3, 0.23, -1.25]]}, {"site": "O2", "mean": -1.57, "tensor": [[-1.72, 0.29, -0.42], [0.23, -1.37, 0.39], [-0.46, 0.33, -1.62]]}, {"site": "O3", "mean": -1.72, "tensor": [[-1.82, 1.06, -0.02], [0.88, -2.2, 0.01], [-0.04, -0.04, -1.15]]}, {"site": "O4", "mean": -1.57, "tensor": [[-1.24, -0.22, -0.2], [-0.35, -1.89, -0.69], [-0.29, -0.6, -1.59]]}, {"site": "O5", "mean": -1.74, "tensor": [[-2.4, -0.46, 0.79], [-0.42, -1.29, 0.21], [0.87, 0.17, -1.53]]}, {"site": "O6", "mean": -1.65, "tensor": [[-1.81, 0.15, -0.82], [0.2, -1.03, 0.24], [-0.67, 0.09, -2.1]]}, {"site": "O7", "mean": -1.61, "tensor": [[-1.12, 0.02, 0.07], [0.06, -1.25, 0.05], [0.2, -0.04, -2.47]]}, {"site": "O8", "mean": -1.53, "tensor": [[-1.22, -0.29, -0.02], [-0.07, -2.3, -0.04], [-0.02, 0.08, -1.08]]}]}, "structure": {"cell": {"a": 7.53, "b": 7.903, "c": 8.032, "alpha": 117.93, "beta": 102.84, "gamma": 104.64}, "sites": [["Cs", "2i", 0.2377, 0.3494, 0.0939], ["Zn", "2i", 0.2965, 0.7077, 0.7572], ["B", "2i", 0.2028, 0.9342, 0.4336], ["P", "2i", 0.0567, 0.2279, 0.4346], ["P", "2i", 0.4601, 0.901, 0.2277], ["O", "2i", 0.0475, 0.7602, 0.4147], ["O", "2i", 0.0851, 0.8029, 0.7555], ["O", "2i", 0.1019, 0.0297, 0.3499], ["O", "2i", 0.2476, 0.426, 0.5492], ["O", "2i", 0.2979, 0.8302, 0.3011], ["O", "2i", 0.3428, 0.0917, 0.6469], ["O", "2i", 0.399, 0.7203, 0.0086], ["O", "2i", 0.4867, 0.1108, 0.2576]], "relaxed_in": "r²SCAN", "starting_structure": "a measured one from the Crystallography Open Database"}, "ground_state": {"method": "r²SCAN", "program": "dft", "energy_above_hull_meV_per_atom": 0, "magnetic_order": "none"}, "run_times": {"this_property": ["HSE06 single point (26 atoms, 8 k-points): 17 s on 16 vCPUs (Intel Xeon).", "HSE06 DFPT permittivity and Born charges with their ground state (26 atoms, 8 k-points, further k-points of its own for the field's response): 2.5 min on 16 vCPUs (Intel Xeon).", "Together these used 45 vCPU-minutes."]}}